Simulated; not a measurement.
{"formula": "PrNi4Cd", "space_group": "F-43m", "property": "plasma frequency and Fermi velocity", "method": {"name": "r²SCAN", "program": "Our DFT code and BoltzTraP2 26.3.1", "known_error": "In our tests on 28 metals, its plasma frequencies missed the measured ones by 13% in the median and were mostly too high, most of all in the magnets Fe and FeSn, at 1.7 and 2.6 times the measured."}, "notes": ["BoltzTraP2 interpolated the bands from 84 irreducible k-points. The sums over the Fermi surface are at 300 K, without spin–orbit coupling. The plasma frequency is Drude's, unscreened. All electrons are taken to have one mean free path λ, which isn't calculated. Correlations that make electrons heavier are left out.", "These are the figures of the magnetic order that is given, and can change much with that order.", "The remaining notes are on the crystal's structure and ground state.", "Pr is calculated as trivalent, with its 4f electrons held in the core, so their moment and levels are left out. Its PAW file is pslibrary's, regenerated with an added f projector that was set by agreement with VASP."], "caution": "The crystal's structure or ground state is in some doubt; see the notes after the results.", "structure": {"cell": {"a": 7.092}, "sites": [["Pr", "4a", 0, 0, 0], ["Ni", "16e", 0.6232, 0.6232, 0.6232], ["Cd", "4c", 0.25, 0.25, 0.25]], "relaxed_in": "r²SCAN", "starting_structure": "a calculated one from the Materials Project"}, "values": {"plasma_frequency_eV": 3.16, "rms_fermi_velocity_1e5_m_per_s": 3.59, "resistivity_times_mean_free_path_1e-16_ohm_m2": 18.4, "spin_polarisation_of_current_percent": -30}, "ground_state": {"method": "r²SCAN", "program": "our DFT code", "energy_above_hull_meV_per_atom": 12, "magnetic_order_without_4f_moments": "ferromagnetic"}, "notes_on_the_results": {"notes": ["The mean plasma frequency is 1.87 eV for the majority spin and 2.55 eV for the minority spin, which add in squares. In these sums the two spins have 0.11 and 0.33 states per eV and atom, with root-mean-square velocities of 4.27 and 3.34 × 10⁵ m/s. With one relaxation time, the current's spin polarisation is 30%, in favour of the minority spin.", "The remaining notes are on the crystal's structure and ground state.", "DFT often gives a metal weak moments, outside its 4f shells, that the real one lacks, so this one's may not be real."]}, "run_times": {"this_property": ["Our DFT code, r²SCAN single point with band energies, 2 runs (6 atoms, 1,024 k-points, spin-polarised): 19 s (bands at 35 k-points) and 36 s (bands at 84 k-points) on 4 vCPUs (AMD EPYC).", "Our DFT code, r²SCAN single point with band energies (6 atoms, 1,024 k-points, bands at 320 k-points, spin-polarised): 21 s on 16 vCPUs (AMD EPYC).", "BoltzTraP2, band interpolation and Boltzmann transport, 2 runs (6 atoms, 13 bands): 5 s (35 irreducible k-points) and 6 s (84 irreducible k-points) on 4 vCPUs (AMD EPYC).", "Together these used 10 vCPU-minutes."]}}